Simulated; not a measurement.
{"fragment": "AlI3", "formula": "AlI3", "covered_by": "(Cp)*, 7 in the cell, or 3.8 a nm²", "abbreviations": {"Cp": "cyclopentadienyl, C5H5"}, "face": "θ-CuAl₂(001)", "about": "Part of a network of reactions for the thermal atomic layer deposition of CuAl2 on itself. The slab was cut from the crystal at rev-vdW-DF2's lattice (a = 6.044, c = 4.870 Å), and is 7.1 Å thick, with its lowest 55% of atoms held and Al outermost. In rev-vdW-DF2 it had the lowest surface energy of 29 endings of 9 low-index faces that aren't polar, each in its smallest cell, at chemical potentials midway between those of the film's equilibria with its two neighbouring solids. In rev-vdW-DF2's tests of this slab with Cl, CO and an adatom, a finer k-mesh than the energies' moved an energy of adsorption by up to 0.07 eV (5.8%), a wider cell (where the site was the same) by 0.02 eV (1.8%), and more held layers by 0.10 eV (8.0%), where the percentages are of those energies' mean size. The film is taken to be this form of the crystal, though it may grow in another, or be amorphous.", "method": "Plane-wave PAW DFT in our DFT code. rev-vdW-DF2 made the structures and vibrations, from starts that learned potentials proposed, and r²SCAN+rVV10, optB88-vdW and RPBE are single points on those structures. optB88-vdW is close kin to rev-vdW-DF2, so their agreement shows little. RPBE has no dispersion, so it binds large fragments too weakly, to the slab and to each other. A star marks what is adsorbed. Energies are electronic, with no zero-point energy unless they say so. PET-MAD ran with D3 dispersion. The slab is Al80Cu30, with its lowest 60 atoms held, in a cell of 1.83 nm² by 27.5 Å, with a dipole correction. Its k-mesh is 2×2 shifted for structures and 3×3 for energies, which are extrapolated from a Gaussian smearing of 0.2 eV. Each energy had a search for lower electronic states. rev-vdW-DF2's also tested for a magnet, and the other methods have spin only where it found one. In a bond or a structure the slab's atoms are marked (s) and the layer's (l), and z is from the slab's highest atom under the layer alone. Atoms count as bonded within 1.22 times the sum of their covalent radii plus 0.1 Å, and hollows of different stacking aren't told apart. Wavenumbers are with the slab held still, so by the reduced mass the stretch of a bond to one of its atoms is too low, by up to about half where that atom is much the lighter. The layer is held still too, so the stretch of a heavy atom's bond to one of its light atoms can be several times too low. The layer's copies are spectators, and whatever the equation names is added to them. Every structure has that same count, which stay whole on the slab but are arranged anew, and its energy is taken against the layer alone, as its own search arranged it, which needn't be the lowest way. What is added can squeeze the spectators into the rest of a small cell, which can cost more than on a wide face at this coverage. Only a metal atom that is added, bare or in a complex, may bond to spectators, and not if one of its ligands is their like. Any other bond to one counts as another species, and so as another step. Whether such a layer would form, or last at a process's temperature, isn't tested here.", "the_layer_alone_in_rev-vdW-DF2": {"copies_by_their_bonds": {"C to 1 Al (×3)": 3, "C to 1 Al (×2)": 2, "C to 1 Al": 2}, "it_rebuilds_the_face": "It moves atoms of the slab by up to about 0.9 Å."}, "known_errors": ["Against 9 binding energies of H, O and small molecules on Ru, Rh and Ir, derived from measurements, the mean absolute error was 0.33 eV (29% of the mean size) in rev-vdW-DF2, 0.49 (43%) in r²SCAN+rVV10, 0.33 (29%) in optB88-vdW and 0.29 (25%) in RPBE. In rev-vdW-DF2, all of them were too strong. RPBE's error is mostly that of NH₃ and two alkanes, which it binds too weakly or not at all. In rev-vdW-DF2, 7 differences between them of over 0.2 eV (0.61 on average) were 25% off, and 100% had the right sign. So rev-vdW-DF2 missed our pass mark (0.2 eV and 25%, with differences under 50% off and 85% right in sign). Trends between faces are barely tested. No measured case had a halogen, a precursor or a large ligand, or was on Mo or a compound.", "In all 26 whole reactions that were checked against tabulated enthalpies (of metal halides, carbonyls and RuO₄), all four methods put the way from the gaseous precursor to the film too far uphill, by a mean 1.6 to 1.9 eV a molecule (47% to 57% of the mean size). Their spread doesn't show this error, and how it's shared among the steps is unknown.", "That check is of clean faces. Among spectators only two values were checked, water's binding among O on Ru and CO's barrier to burning among O on Rh (with 0.44 of a layer, against the measured 0.5), and the mean absolute error was 0.18 eV (20% of the mean size) in rev-vdW-DF2, 0.33 (37%) in r²SCAN+rVV10, 0.18 (21%) in optB88-vdW and 0.27 (30%) in RPBE. These are too few for a pass.", "A lower arrangement may exist. A fragment that is no step's reactant has seldom had such a start.", "Of 161 random states and tops on covered faces, a search twice as long from another seed found one lower by over 0.1 eV for 29 (18%), by 1.12 eV at most, and only a higher one for 25. It found one for 1 of the 2 that had none.", "In 14 random cases with no spin in the narrower cells, VASP's r²SCAN+rVV10 gave the saddles' heights over their two ends within 0.008 eV of this program's on average (1.0% of their mean size), and 0.04 eV at worst."], "search": "The learned potential PET-MAD relaxed 56 starts, and then 72 changes to the lowest. The starts brought the free molecule down onto the layer or into a hole in it, or took its poses from the clean face, so a lower form may lie behind a barrier. Some were set aside, as a spectator rose out of contact with the slab (10 starts); one of the slab's atoms left its site (5 starts); two spectators came within bonding distance (4 starts); it broke up (1 start). Another learned potential relaxed the lowest again. DFT relaxed 5 of the proposed structures.", "reaction": "AlI3(g) → AlI3*", "its_energy_eV": {"covered": {"rev-vdW-DF2": -1.4, "r²SCAN+rVV10": -1.56, "optB88-vdW": -1.56, "RPBE": -0.21, "range": "1.35 eV, 114% of their mean size (0.16 eV without RPBE)", "signs": "agree"}, "clean": {"rev-vdW-DF2": -2.18, "r²SCAN+rVV10": -2.13, "optB88-vdW": -2.28, "RPBE": -1.3}}, "rise_from_the_clean_face_eV": {"rev-vdW-DF2": 0.78, "r²SCAN+rVV10": 0.57, "optB88-vdW": 0.72, "RPBE": 1.09, "range": "0.52 eV, 66% of their mean size (0.21 eV without RPBE)", "signs": "agree"}, "in_rev-vdW-DF2": {"bonded": "it lies clear of the slab; Al to a spectator's C", "bonded_on_the_clean_face": "Al to 1 Al; I to 1 Al (×2)", "bonds_to_the_slab_Å": "none, and the nearest contact is 4.85 Å", "own_bonds_Å": {"Al1–I2": 2.55, "Al1–I3": 2.54, "Al1–I4": 2.56}, "bader_charge_e": -0.02, "bader_charges_e": {"Al1": 2.11, "I2": -0.72, "I3": -0.71, "I4": -0.7}, "work_function_eV": {"the_layer_alone": 4.17, "with_it": 5.03}, "wavenumbers_cm-1": "12 22 23 44 45 50 73 76 126 288 342 362", "to_the_nearest_spectators_Å": ["Al1–C(l) 2.14", "I4–H(l) 3.15", "I4–H(l) 3.25"], "structure_Å": "Al1 0.00 0.00 4.53; I2 2.35 -0.12 5.50; I3 -1.59 -1.83 5.28; I4 -1.04 2.33 4.70; C(l) 0.40 -0.13 2.43; H(l) 1.13 2.97 2.52; H(l) -2.77 3.31 2.13"}, "notes": ["Some of the clean face's values are from a cell of another width.", "AlI3* is bound differently on the clean face (Al to 1 Al; I to 1 Al (×2)), so the two faces' values are of unlike states."], "doubts": ["Some of these results are doubtful; see the notes after them."], "notes_on_the_results": {"doubts": ["AlI3*, with the layer, moves an atom of the slab by about 0.88 Å, so it doesn't simply lie on the face as that was cut.", "In rev-vdW-DF2 1 of 5 starts of AlI3* on the clean face didn't stay as they were. The lowest of those became AlI2* + I*, 0.08 eV above the given state, which may be short-lived."]}, "run_times": ["a search for a fragment's layers with the learned potential PET-MAD (260 atoms): 10,960 s on 16 vCPUs (AMD EPYC).", "anneals by molecular dynamics, and relaxations with a learned potential, and not DFT (180 atoms): 95 s on one shared H100.", "relaxations with a learned potential, and not DFT, 2 runs (180 to 184 atoms): 2 to 5 s each on one shared H100.", "rev-vdW-DF2 relaxation of a slab in our DFT code, 10 runs (180 to 184 atoms): 311 to 1,094 s each on 16 vCPUs (AMD EPYC, Intel Xeon).", "rev-vdW-DF2 single point on a slab in our DFT code, with a search for lower electronic states, 4 runs (180 to 184 atoms): 63 to 530 s each on 16 vCPUs (AMD EPYC).", "a search for a fragment's poses with the learned potential PET-MAD (114 atoms): 741 s on 16 vCPUs (AMD EPYC).", "a search for a fragment's poses among spectators with the learned potential PET-MAD (184 atoms): 1,636 s on 16 vCPUs (AMD EPYC).", "r²SCAN+rVV10 single point on a slab in our DFT code, with a search for lower electronic states, 2 runs (180 to 184 atoms): 354 to 369 s each on 16 vCPUs (AMD EPYC).", "optB88-vdW single point on a slab in our DFT code, with a search for lower electronic states, 2 runs (180 to 184 atoms): 135 to 147 s each on 16 vCPUs (AMD EPYC).", "RPBE single point on a slab in our DFT code, with a search for lower electronic states, 2 runs (180 to 184 atoms): 119 to 124 s each on 16 vCPUs (AMD EPYC).", "rev-vdW-DF2 force constants of an adsorbate by finite differences in our DFT code (184 atoms): 774 s on 16 vCPUs (AMD EPYC)."]}